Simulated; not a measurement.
{"formula": "Mg3MoN4", "space_group": "Pmn2_1", "property": "phonon spectrum", "method": {"name": "harmonic phonons by finite displacements in r²SCAN", "program": "The DFT code for the forces and phonopy 4.13 for the interpolation, with our own scripts for the force constants and sums", "known_error": "In our tests of r²SCAN on insulators without moments, the highest optical frequency at Γ, without any longitudinal shift, was typically 1.3% from the measured one (91 crystals) and the entropy at 298 K 1.2% (62), with nine in ten within about 6 and 4%, but one soft polar mode was 30% too low."}, "notes": ["The force constants are from frozen waves at 8 distinct wavevectors, on a superlattice that is at least 10 Å across.", "The LO–TO splitting is from Born charges and ε∞ found by perturbation theory with r²SCAN.", "The sums over the modes are given whether or not the crystal survives to each temperature, and leave out anharmonicity and thermal expansion.", "An instability between the calculated wavevectors could be missed, as could a weak one to a uniform strain.", "The Debye temperature is that of a Debye spectrum with the same mean frequency, and can lie far from the usual one, which rests on the sound waves.", "The dispersion's lines are in the reciprocal axes of the conventional cell, and run from Γ up to the wave that doubles the primitive cell. A point with * is interpolated, which is least sure for the lowest branches, and can make a real mode imaginary. At ζ = 0 the longitudinal modes have their shift for that direction.", "Wavevectors q are in the reciprocal axes of the conventional cell.", "The remaining notes are on the crystal's structure and ground state.", "The gap in r²SCAN is typically 20 to 30% too narrow, by our tests."], "caution": "The crystal's structure or ground state is in some doubt; see the notes after the results.", "values": {"has_imaginary_modes": false, "highest_frequency_cm-1": 896, "optical_frequencies_at_gamma_cm-1": [150, 175, 187, 190, 218, 238, 239, 241, 271, 284, 291, 303, 304, 306, 321, 322, 343, 358, 364, 371, 381, 438, 443, 452, 458, 469, 471, 473, 516, 518, 525, 527, 529, 533, 536, 560, 560, 695, 715, 736, 758, 761, 773, 876, 882], "frequencies_at_zone_boundary_cm-1": {"q = (0, 1/2, 0)": [87, 109, 129, 138, 150, 158, 185, 213, 229, 234, 246, 262, 269, 273, 297, 299, 301, 311, 332, 345, 350, 366, 382, 385, 435, 437, 457, 457, 476, 484, 488, 498, 527, 529, 529, 532, 534, 551, 560, 586, 702, 731, 738, 752, 765, 858, 882, 889], "q = (1/2, 0, 0)": [104, 104, 111, 111, 169, 169, 229, 229, 249, 249, 260, 260, 280, 280, 290, 290, 323, 323, 340, 340, 351, 351, 365, 365, 440, 440, 449, 449, 473, 473, 495, 495, 524, 524, 531, 531, 545, 545, 564, 564, 717, 717, 747, 747, 829, 829, 880, 880], "q = (0, 0, 1/2)": [124, 124, 125, 125, 164, 164, 165, 165, 172, 172, 230, 230, 255, 255, 273, 273, 288, 288, 352, 352, 381, 381, 402, 402, 449, 449, 453, 453, 480, 480, 512, 512, 528, 528, 531, 531, 550, 550, 564, 564, 727, 727, 743, 743, 806, 806, 892, 892], "q = (1/2, 1/2, 0)": [132, 132, 140, 140, 177, 177, 195, 195, 233, 233, 269, 269, 274, 274, 303, 303, 323, 323, 332, 332, 335, 335, 353, 353, 433, 433, 457, 457, 484, 484, 498, 498, 524, 524, 527, 527, 553, 553, 573, 573, 709, 709, 746, 746, 825, 825, 885, 885], "q = (1/2, 0, 1/2)": [146, 146, 148, 148, 154, 154, 164, 164, 210, 210, 213, 213, 242, 242, 303, 303, 308, 308, 330, 330, 371, 371, 382, 382, 439, 439, 464, 464, 476, 476, 496, 496, 529, 529, 536, 536, 548, 548, 580, 580, 725, 725, 752, 752, 806, 806, 892, 892], "q = (0, 1/2, 1/2)": [152, 152, 152, 152, 166, 166, 170, 170, 204, 204, 213, 213, 225, 225, 237, 237, 286, 286, 342, 342, 383, 383, 402, 402, 455, 455, 456, 456, 480, 480, 495, 495, 524, 524, 529, 529, 566, 566, 567, 567, 727, 727, 761, 761, 802, 802, 895, 895], "q = (1/2, 1/2, 1/2)": [153, 153, 160, 160, 168, 168, 192, 192, 204, 204, 221, 221, 230, 230, 254, 254, 317, 317, 332, 332, 341, 341, 398, 398, 454, 454, 458, 458, 481, 481, 495, 495, 524, 524, 537, 537, 544, 544, 562, 562, 762, 762, 768, 768, 781, 781, 896, 896]}, "dispersion_cm-1": {"(ζ, 0, 0)": {"ζ = 0": [0, 0, 0, 150, 175, 187, 190, 218, 238, 240, 241, 273, 284, 291, 303, 304, 306, 321, 322, 358, 364, 369, 371, 381, 438, 443, 454, 458, 469, 471, 473, 516, 518, 525, 529, 533, 536, 541, 560, 564, 715, 736, 758, 761, 773, 852, 876, 882], "ζ = 1/4*": [51, 55, 95, 156, 158, 175, 209, 215, 237, 260, 263, 268, 273, 278, 287, 299, 318, 321, 344, 346, 352, 360, 371, 374, 438, 445, 447, 456, 470, 473, 480, 509, 522, 525, 529, 533, 539, 544, 562, 564, 715, 734, 738, 757, 800, 846, 878, 881], "ζ = 1/2": [104, 104, 111, 111, 169, 169, 229, 229, 249, 249, 260, 260, 280, 280, 290, 290, 323, 323, 340, 340, 351, 351, 365, 365, 440, 440, 449, 449, 473, 473, 495, 495, 524, 524, 531, 531, 545, 545, 564, 564, 717, 717, 747, 747, 829, 829, 880, 880]}, "(0, ζ, 0)": {"ζ = 0": [0, 0, 0, 150, 175, 187, 190, 218, 238, 239, 241, 271, 284, 291, 303, 304, 313, 322, 331, 343, 358, 366, 371, 383, 438, 447, 452, 458, 469, 471, 473, 516, 518, 526, 527, 533, 536, 560, 560, 587, 695, 715, 736, 758, 764, 876, 876, 882], "ζ = 1/4*": [55, 61, 108, 144, 173, 176, 184, 211, 219, 236, 243, 258, 286, 288, 298, 304, 314, 315, 317, 356, 359, 367, 373, 380, 437, 439, 455, 457, 471, 478, 479, 509, 520, 528, 528, 533, 537, 555, 561, 585, 698, 724, 737, 755, 764, 864, 881, 886], "ζ = 1/2": [87, 109, 129, 138, 150, 158, 185, 213, 229, 234, 246, 262, 269, 273, 297, 299, 301, 311, 332, 345, 350, 366, 382, 385, 435, 437, 457, 457, 476, 484, 488, 498, 527, 529, 529, 532, 534, 551, 560, 586, 702, 731, 738, 752, 765, 858, 882, 889]}, "(0, 0, ζ)": {"ζ = 0": [0, 0, 0, 150, 175, 187, 190, 218, 238, 239, 241, 271, 284, 303, 304, 306, 306, 321, 322, 343, 363, 364, 381, 389, 438, 443, 452, 459, 469, 473, 509, 516, 525, 527, 527, 529, 533, 545, 560, 560, 695, 715, 758, 761, 773, 859, 880, 882], "ζ = 1/4*": [66, 69, 108, 154, 165, 168, 168, 192, 208, 214, 237, 251, 259, 269, 270, 296, 312, 326, 328, 356, 357, 381, 397, 398, 441, 446, 454, 457, 474, 478, 511, 511, 526, 528, 529, 533, 537, 550, 561, 563, 704, 723, 749, 761, 779, 838, 886, 889], "ζ = 1/2": [124, 124, 125, 125, 164, 164, 165, 165, 172, 172, 230, 230, 255, 255, 273, 273, 288, 288, 352, 352, 381, 381, 402, 402, 449, 449, 453, 453, 480, 480, 512, 512, 528, 528, 531, 531, 550, 550, 564, 564, 727, 727, 743, 743, 806, 806, 892, 892]}}, "density_of_states": {"bin_width_cm-1": 50, "percent_of_modes": [0, 2, 5, 9, 9, 10, 7, 8, 4, 11, 12, 6, 0, 0, 6, 4, 2, 4]}, "mean_frequency_cm-1": 426, "mean_frequency_by_element_cm-1": {"Mg": 317, "Mo": 288, "N": 542}, "debye_temperature_of_the_mean_frequency_K": 817, "widest_gap_cm-1": 108, "branch_groups": [{"branches": 24, "range_cm-1": [0, 403], "kinetic_energy_percent": {"Mg": 62, "Mo": 20, "N": 18}}, {"branches": 16, "range_cm-1": [432, 587], "kinetic_energy_percent": {"N": 79, "Mg": 20}}, {"branches": 8, "range_cm-1": [695, 896], "kinetic_energy_percent": {"N": 88, "Mo": 11}}], "zero_point_energy_meV_per_atom": 79.2, "vibrational_free_energy_meV_per_atom": {"50 K": 79, "100 K": 78, "200 K": 72, "298 K": 60, "600 K": -11, "1000 K": -159}, "vibrational_entropy_J_per_K_mol_atoms": {"50 K": 0.5, "100 K": 2.7, "200 K": 8.9, "298 K": 15.1, "600 K": 29.3, "1000 K": 41.2}, "isochoric_heat_capacity_J_per_K_mol_atoms": {"50 K": 1.4, "100 K": 5.5, "200 K": 13.0, "298 K": 17.5, "600 K": 22.5, "1000 K": 24.0}, "isochoric_specific_heat_at_298_K_J_per_g_K": 0.623, "mean_on_site_force_constant_N_per_m": {"Mg": 163, "Mo": 739, "N": 276}, "rms_displacement_along_one_axis_at_298_K_Å": {"Mg": 0.078, "Mo": 0.058, "N": 0.075}, "rms_displacement_along_one_axis_at_0_K_Å": {"Mg": 0.051, "Mo": 0.031, "N": 0.053}, "rms_displacement_by_axis_at_298_K_Å": {"Mg": {"a": 0.074, "b": 0.074, "c": 0.084}, "Mo": {"a": 0.055, "b": 0.055, "c": 0.062}, "N": {"a": 0.072, "b": 0.073, "c": 0.08}}}, "structure": {"cell": {"a": 6.726, "b": 5.816, "c": 5.229}, "sites": [["Mg", "2a", 0, 0.1612, 0], ["Mg", "4b", 0.2476, 0.3309, 0.4993], ["Mo", "2a", 0, 0.8293, 0.4906], ["N", "2a", 0, 0.1351, 0.5969], ["N", "2a", 0, 0.8266, 0.1381], ["N", "4b", 0.2305, 0.6774, 0.5976]], "relaxed_in": "r²SCAN", "starting_structure": "a calculated one from the Materials Project"}, "ground_state": {"method": "r²SCAN", "program": "dft", "energy_above_hull_meV_per_atom": 0, "magnetic_order": "none"}, "notes_on_the_results": {"notes": ["The optical frequencies at Γ are without the shift of the longitudinal modes, which takes none above the highest.", "The zone's boundary is listed only where a wave doubles the cell. The softest mode there has 46% of its kinetic energy on Mo, 30% on Mg and 24% on N, and moves the atoms mostly along a.", "The remaining notes are on the crystal's structure and ground state.", "Learned potentials relaxed some other structures of this formula and put them higher, and DFT didn't calculate them, so one may still be lower."]}, "run_times": {"this_property": ["r²SCAN single point (16 atoms, 96 k-points): 14 s on 4 vCPUs (AMD EPYC).", "r²SCAN single point, 118 runs: from 8 s (16 atoms, 96 k-points) to 38 s (32 atoms, 48 k-points) on 16 vCPUs (AMD EPYC), summing to 39 min.", "r²SCAN DFPT permittivity and Born charges with their ground state (16 atoms, 48 k-points, further k-points of its own for the field's response): 12 s on 16 vCPUs (AMD EPYC).", "phonopy, phonon spectrum and thermal properties from given force constants (16 atoms): 6 s on 4 vCPUs (Intel Xeon).", "phonopy, phonon density of states from given force constants (16 atoms): 3 s on 4 vCPUs (Intel Xeon).", "phonopy, phonon dispersion from given force constants (16 atoms): 1 s on 4 vCPUs (Intel Xeon).", "Together these used 11 vCPU-hours."]}}